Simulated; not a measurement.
{"material": "amorphous As₁₇Ge₁₀Te₇₃", "family": "selector and phase-change alloys", "design": {"base": "Te", "second": "As", "second_percent": 17, "third": "Ge", "third_percent": 10, "fourth": null, "fourth_percent": 0}, "nominal_atomic_percent": {"As": 17.0, "Ge": 10.0, "Te": 73.0}, "method": "One cell of this glass, which learned potentials quenched from the melt and DFT then relaxed. One cell's values scatter about the glass's. The melts were cooled under a load, which was chosen to bring six trial glasses near their measured densities. So fast a quench leaves more disorder than a real glass has, and the composition may really crystallise or unmix. VASP then calculated the cells in r²SCAN+rVV10 at one k-point, without spin. A cell counts as relaxed if no force is over 0.15 eV/Å. A learned potential proposes how the ions follow a strain or a field, and directions in which it slides are pinned. That can leave one cell's modulus a fifth too high. The moduli are Voigt's averages, an upper bound. Neighbours are counted within 0.4 Å of the sum of their covalent radii but not across four-membered rings, and their means are over the atoms. The mean bond length averages each kind of bond's median. The formation energy is from the elements' crystals and molecules, whose runs had their own cutoff and k-meshes, with no correction. The electrons' responses are plain r²SCAN's. The spectrum is of independent electrons on a finer mesh, with the empty bands raised by HSE06's shift. Tauc's line is fitted where α is 100,000 to 400,000 per cm. The index is at 1550 nm, from that spectrum alone. The index leaves out the defects' absorption, below the Tauc gap or under 0.25 eV in r²SCAN. A nearly gapless cell's index can be a fifth from the others'.", "check_against_measurements": {"summary": "Against measurements on chalcogenide films and glasses, this method's mean error, and its root-mean-square error in a change, were: density 3% low and 4% (32 cases, and 1 with no value); Young's modulus 14% low and 20% (32 cases); index 7% high and 11% (18 cases); dielectric constant κ 4% high and 24% (8 cases, and 2 with no value); Tauc gap 22% low and 29% (27 cases). Over amorphous materials of all sorts, they were 1% high and 2% for 50 bond lengths, and 1% high and 13% for 53 coordination numbers. Between like materials the Tauc gap did no better than predicting no change. There were too few cases to judge dielectric constant κ. No formation energy or thermal conductivity was compared.", "properties": {"density": {"bar": "met", "least_change_taken_as_resolved": "10%"}, "Young's modulus": {"bar": "missed, with an error in a change of 20%, against a bar of 13% and 44% for predicting no change", "least_change_taken_as_resolved": "22%"}, "refractive index": {"bar": "missed, with an error in a change of 11%, against a bar of 3.5% and 22% for predicting no change", "least_change_taken_as_resolved": "13%"}, "mean bond length": {"bar": "missed, with an error in a change of 2.7% among films, against a bar of 2% and 22% for predicting no change", "least_change_taken_as_resolved": "4%"}, "mean coordination number": {"bar": "missed, with an error in a change of 13% (15% among films), against a bar of 10% and 69% for predicting no change", "least_change_taken_as_resolved": "17%"}}, "failed": {"Tauc gap, between like materials": "an error in a change of 29%, against a bar of 9% and 24% for predicting no change"}}, "atoms_in_the_cell": {"As": 16, "Ge": 10, "Te": 71}, "density_g_per_cm3": 5.445, "youngs_modulus_gpa": 19.415, "mean_coordination": 2.577, "mean_bond_length_angstrom": 2.725, "formation_energy_ev_per_atom": 0.094, "bulk_modulus_gpa": 15.519, "shear_modulus_gpa": 7.517, "failures": [], "structure_from_the_learned_potential": {"cubic_cell_side_angstrom": 14.724, "positions_angstrom": {"As": [[13.61, 12.398, 7.183], [1.643, 14.217, 5.812], [5.258, 9.17, 13.28], [1.21, 1.928, 10.516], [4.753, 12.78, 4.677], [2.08, 0.817, 3.745], [13.158, 7.232, 1.192], [3.922, 10.414, 11.574], [5.09, 13.483, 13.771], [3.415, 8.523, 5.339], [3.549, 4.43, 8.613], [14.441, 12.986, 4.888], [12.873, 8.45, 13.832], [10.087, 14.464, 2.667], [13.809, 3.131, 3.729], [6.746, 1.85, 6.419]], "Ge": [[10.468, 7.849, 8.958], [8.553, 13.628, 13.852], [10.698, 4.724, 6.051], [2.175, 7.639, 9.303], [8.904, 0.503, 9.553], [8.768, 7.92, 13.749], [6.768, 9.001, 4.411], [12.355, 6.551, 12.396], [14.495, 14.065, 12.676], [4.737, 9.359, 7.319]], "Te": [[4.256, 3.545, 13.121], [1.68, 5.151, 10.285], [5.46, 3.657, 2.481], [11.24, 13.481, 6.692], [9.972, 11.179, 4.371], [5.616, 3.786, 10.129], [8.914, 8.916, 2.959], [0.924, 13.962, 10.339], [3.97, 14.155, 2.581], [12.478, 0.804, 5.204], [9.981, 5.639, 13.177], [7.902, 4.836, 4.453], [7.337, 4.468, 0.521], [6.159, 0.787, 8.854], [3.488, 2.838, 4.896], [1.409, 10.952, 4.496], [3.228, 1.187, 12.05], [12.267, 10.858, 2.922], [12.983, 2.506, 1.239], [0.492, 5.806, 0.38], [8.641, 12.908, 11.273], [6.872, 12.88, 7.896], [10.848, 13.419, 0.353], [6.844, 4.537, 7.037], [7.617, 0.588, 2.519], [8.745, 2.357, 11.579], [0.155, 10.767, 10.571], [1.968, 7.37, 2.373], [7.46, 9.062, 11.808], [10.318, 10.514, 9.041], [1.272, 0.682, 14.362], [10.241, 2.282, 2.141], [11.557, 12.398, 10.895], [5.674, 12.901, 11.284], [12.217, 3.782, 9.763], [11.094, 5.592, 1.251], [3.062, 3.38, 0.942], [7.286, 9.685, 6.847], [14.028, 14.646, 1.697], [12.618, 9.943, 6.966], [1.323, 4.576, 4.365], [1.733, 6.936, 6.586], [6.901, 12.015, 0.316], [12.145, 0.951, 9.615], [10.61, 9.66, 14.276], [13.972, 9.154, 4.557], [2.657, 1.898, 8.332], [5.065, 10.614, 3.214], [8.509, 6.448, 10.012], [13.829, 11.666, 13.545], [12.668, 5.452, 3.992], [7.219, 13.776, 5.121], [0.463, 11.368, 1.314], [9.311, 1.53, 6.382], [2.924, 12.063, 13.376], [13.752, 4.471, 12.85], [3.834, 11.716, 8.047], [12.079, 0.482, 12.355], [13.186, 4.407, 7.257], [4.03, 6.919, 12.754], [2.473, 9.48, 0.71], [7.478, 1.309, 13.824], [5.356, 6.811, 4.5], [1.759, 8.659, 11.921], [4.805, 7.719, 9.334], [7.073, 7.252, 0.937], [1.35, 10.318, 8.105], [10.465, 7.429, 6.384], [0.062, 1.409, 6.769], [12.794, 7.171, 9.929], [9.3, 4.104, 8.553]]}}, "structure_relaxed_by_dft": {"cubic_cell_side_angstrom": 14.963, "positions_angstrom": {"As": [[13.877, 12.599, 7.255], [1.57, 14.504, 5.816], [5.285, 9.188, 13.61], [1.341, 1.715, 10.814], [4.974, 13.137, 4.851], [2.083, 0.819, 3.726], [13.316, 7.284, 1.114], [4.036, 10.516, 11.875], [5.029, 13.721, 13.864], [3.528, 8.663, 5.381], [3.528, 4.358, 8.666], [14.624, 13.162, 4.911], [13.128, 8.533, 13.988], [10.447, 14.654, 2.59], [13.992, 3.098, 3.7], [7.012, 1.941, 6.67]], "Ge": [[10.736, 8.188, 9.205], [8.52, 13.795, 14.08], [10.353, 5.247, 6.611], [2.432, 7.772, 9.359], [9.074, 0.323, 9.685], [8.913, 7.99, 14.06], [6.9, 9.262, 4.495], [12.653, 6.651, 12.491], [14.768, 14.228, 12.864], [4.807, 9.606, 7.385]], "Te": [[3.581, 3.862, 13.502], [1.711, 5.327, 10.269], [5.748, 3.511, 2.272], [11.502, 13.685, 6.889], [10.169, 11.367, 4.385], [5.682, 3.965, 10.144], [9.067, 9.063, 3.074], [0.979, 14.033, 10.529], [3.976, 14.285, 2.69], [12.628, 0.647, 5.178], [10.202, 5.764, 13.277], [8.52, 4.735, 4.869], [7.304, 4.433, 0.24], [6.31, 0.73, 9.003], [3.437, 2.757, 4.918], [1.387, 11.129, 4.636], [3.433, 1.27, 12.38], [12.403, 11.062, 2.849], [13.332, 2.562, 1.136], [0.526, 6.042, 0.295], [8.758, 12.948, 11.576], [6.895, 13.045, 7.989], [10.847, 13.535, 0.219], [6.833, 4.596, 7.449], [7.991, 0.631, 2.648], [9.17, 2.116, 11.858], [0.171, 10.835, 10.781], [1.749, 7.588, 2.481], [7.563, 9.401, 12.332], [10.599, 10.799, 9.254], [1.34, 0.517, 14.611], [10.517, 2.25, 2.098], [11.762, 12.66, 11.202], [5.786, 13.034, 11.446], [12.352, 3.874, 9.777], [11.234, 5.638, 1.008], [3.094, 3.765, 1.191], [7.375, 10.033, 6.957], [14.222, 14.907, 1.602], [12.923, 10.135, 6.932], [1.176, 4.497, 4.377], [2.013, 6.96, 6.723], [6.754, 12.371, 0.39], [12.337, 1.048, 9.781], [10.848, 9.735, 14.194], [14.209, 9.366, 4.513], [2.582, 1.854, 8.518], [5.151, 10.92, 3.415], [8.778, 6.834, 10.303], [13.994, 11.843, 13.762], [12.955, 5.46, 4.029], [7.447, 14.1, 5.266], [0.392, 11.536, 1.256], [9.586, 1.725, 7.073], [2.941, 12.14, 13.648], [14.092, 4.606, 12.928], [3.787, 11.874, 8.22], [12.362, 0.486, 12.534], [12.838, 4.439, 6.883], [4.239, 6.981, 12.665], [2.522, 9.745, 0.925], [7.468, 1.254, 13.82], [5.512, 7.072, 4.646], [1.948, 8.718, 12.092], [5.039, 7.955, 9.387], [7.293, 7.199, 1.04], [1.379, 10.265, 8.375], [10.495, 7.842, 6.598], [14.862, 1.342, 6.799], [13.044, 7.235, 9.985], [9.375, 4.297, 8.939]]}}, "run_times": ["melt and quench on a learned NEP in LAMMPS, and an anneal on PET-MAD-S 1.6, 6 runs (97 to 103 atoms): 649 to 767 s each on 4 vCPUs (Intel Xeon).", "r²SCAN+rVV10 relaxation in VASP, 6 runs (97 to 103 atoms): 876 to 5,703 s each on 16 vCPUs (AMD EPYC, Intel Xeon).", "r²SCAN response to a field in VASP, with no result, 3 runs: 79 to 147 s each on 16 vCPUs (AMD EPYC, Intel Xeon).", "r²SCAN+rVV10 elastic constants in VASP, 6 runs (97 to 103 atoms): 899 to 2,922 s each on 16 vCPUs (AMD EPYC, Intel Xeon).", "HSE06 levels in VASP, 4 runs (97 to 103 atoms): 152 to 304 s each on 16 vCPUs (AMD EPYC, Intel Xeon).", "r²SCAN optical spectrum in VASP, 4 runs (97 to 103 atoms): 481 to 1,307 s each on 16 vCPUs (AMD EPYC, Intel Xeon).", "r²SCAN response to a field in VASP (97 atoms): 2,763 s on 16 vCPUs (AMD EPYC).", "r²SCAN+rVV10 force constants in VASP (97 atoms): 660 s on 16 vCPUs (AMD EPYC)."]}